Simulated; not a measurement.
{"formula": "Ti5Fe4Pd", "space_group": "P4/mmm", "property": "magnetic moments under pressure", "method": {"name": "r²SCAN, from cells of slightly less and more volume with the shape and atoms relaxed, at 0 K", "program": "dft", "known_error": "In our tests of r²SCAN on three strongly magnetic metals, the net moment's fall with pressure was within 12% of the measured one in two of them, but three times too small in YFe₂, and in 29 crystals whose d ln m/d ln V was 1 or more, another meta-GGA found no magnetic order in half, and typically differed by a factor of two in the rest."}, "notes": ["The remaining notes are on the crystal's structure and ground state.", "r²SCAN puts the magnetic metals Cr, Fe and Co too low in energy beside many of their compounds, so one that has been made can seem unstable, most of all where that element is among its competing phases.", "r²SCAN can give a metal moments that are too large, or that the real one lacks, and can choose the wrong order."], "caution": "Some of these results are doubtful; see the notes after them.", "values": {"log_moment_slope_with_log_volume": null, "hydrostatic_bulk_modulus_GPa": null}, "structure": {"cell": {"a": 2.996, "c": 15.407}, "sites": [["Ti", "1a", 0, 0, 0], ["Ti", "2g", 0, 0, 0.1935], ["Ti", "2g", 0, 0, 0.3853], ["Fe", "2h", 0.5, 0.5, 0.0977], ["Fe", "2h", 0.5, 0.5, 0.2946], ["Pd", "1d", 0.5, 0.5, 0.5]], "relaxed_in": "r²SCAN", "starting_structure": "a calculated one from the Alexandria database"}, "ground_state": {"method": "r²SCAN", "program": "dft", "energy_above_hull_meV_per_atom": 9, "magnetic_order": "antiferromagnetic", "kind_of_order_is_decided_in_this_method": false}, "notes_on_the_results": {"notes": ["Under pressure the stress doesn't follow the strain smoothly, as happens near a transition, so the numbers that follow may be far off, and don't count as results. With 2% less and more volume (steps of 0.02 in ln V), and the shape and atoms relaxed, in the same magnetic order, the pressure changes by +0.60 and −2.19 GPa, which is a bulk modulus of 69.8 GPa. Each 1% of volume changes a by 0.49% and c by 0.03%. The integral of the spin density's size, which is 1.26 μB per atom, changes by −19.85% when squeezed and by +8.41% when stretched. Those make no single slope, as where the spin state changes. The squeezed side alone gives a d ln m/d ln V of 9.92 and the stretched side 4.20, and neither counts as a result.", "Its elastic constants didn't settle whether the structure is mechanically stable, and these results are for it with its symmetry kept.", "The remaining notes are on the crystal's structure and ground state.", "The magnetic order is undecided, since the lowest states are too close to rank with confidence."]}, "run_times": {"this_property": ["r²SCAN relaxation in a fixed cell, 7 runs (20 atoms, 324 k-points, spin-polarised): from 75 s (3 steps) to 2.1 min (4 steps) on 16 vCPUs (AMD EPYC), summing to 11 min."]}}